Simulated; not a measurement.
{"formula": "NdSF", "space_group": "P4/nmm", "property": "point defect", "of": {"defect": "Cl on S's site"}, "method": {"name": "HSE06 supercell at one k-point, with the atoms held where r²SCAN left them after a search in PBEsol, and corrected for its size", "program": "VASP 6.6.1, with our DFT code for the band gap and the permittivities, and pydefect 0.10.1 for the correction"}, "notes": ["Charges from +1 to −1 were calculated, in a supercell of 48 atoms whose images lie 10.5 Å apart. There, at one mean-value k-point, away from Γ, VASP relaxed ten defect structures with PBEsol, and then, with r²SCAN, the best at each charge that the defect held. A relaxation stops, often at its first step in the second functional, once it is predicted to gain under 4 meV more in the first or 8 meV in the second, and that gain is counted. One that runs out of steps may have up to 50 meV left. The size correction (after Kumagai and Oba) uses a static permittivity of 13.6 to 15.6 by axis.", "Only the nearest neighbours are listed, so longer bonds may be left out.", "A shallow level's depth isn't the hybrid's own, since the model takes its mass and permittivity from the study in r²SCAN.", "The remaining notes are on the crystal's structure and ground state.", "Nd is calculated as trivalent, with its 4f electrons held in the core, so their moment and levels are left out. Its PAW file is pslibrary's, regenerated with an added f projector that was set by agreement with VASP.", "The gap in r²SCAN is typically 20 to 30% too narrow, by our tests."], "caution": "Some of these results are doubtful; see the notes after them.", "structure": {"origin_choice": 2, "cell": {"a": 3.946, "c": 6.935}, "sites": [["Nd", "2c", 0.25, 0.25, 0.2281], ["S", "2c", 0.25, 0.25, 0.6487], ["F", "2a", 0.75, 0.25, 0]], "relaxed_in": "r²SCAN", "starting_structure": "a measured one from the Crystallography Open Database"}, "values": {"host_band_gap_eV": 2.16, "stable_charges": [1, 0], "further_charges_may_be_stable": true, "transition_levels": [{"charges": "+1/0", "above_valence_band_eV": 2.13, "below_conduction_band_eV": 0.02, "kind": "shallow donor"}]}, "ground_state": {"method": "r²SCAN", "program": "our DFT code", "energy_above_hull_meV_per_atom": 0, "magnetic_order_without_4f_moments": "none"}, "notes_on_the_results": {"notes": ["VASP then ran HSE06 on two of the defect's structures and on the perfect cell, with the atoms held. Those are the states that were stable in r²SCAN or might become so, and the hybrid hasn't tested any other charge. The valence-band top is the perfect cell's highest level, moved by r²SCAN's step from its k-point to the true top, and the gap of 2.2 eV is HSE06's by our DFT code. The 4f electrons of Nd are held in the core, so any band edge, level or trapping that they would bring is left out.", "As the Fermi level rises through the gap, the defect's charge goes from +1 to 0. (+1/0) is shallow: no deeper state of its electron was found, and a hydrogen-like model with a calculated band mass of 0.4 free-electron masses binds it by roughly 0.024 eV. No negative state was found to be stable in the gap.", "Counting from the valence-band top, the study from r²SCAN's energies, in the same gap, has (+1/0) shallow, about 0.024 eV from the conduction-band bottom by a hydrogen-like model.", "At a charge of +1, it has 5 Nd at 3.00 to 3.02 Å, 4 F at 3.07 Å and 4 S at 3.43 Å, where S had 5 Nd at 2.92 Å, 4 F at 3.14 Å and 4 S at 3.47 Å.", "In HSE06 some of the charge is in a band at a charge of 0, so that state is left out.", "At a charge of −1 the extra electrons spread widely from each of the search's usual starting structures that settled in PBEsol, whose conduction band lies too low. So four distorted starting structures were relaxed again at a k-point where that band lies 0.81 eV higher. None gave a settled structure with those electrons localised in the gap. A DX centre isn't ruled out.", "These further numbers aren't settled. A state at a charge of 0 isn't counted, since some of the charge is in a band. If it is counted, then by HSE06's own states, at +1 and 0, (+1/0) lies 0.44 eV inside the conduction band. The energy of so spread an electron depends on the cell. At its one k-point, the perfect crystal's lowest empty level lies 0.76 eV above the conduction-band bottom, and the electron gains up to 0.15 eV by exchange with itself."], "on_the_method": {"known_error": "Twenty donors' levels were 0.13 eV from measured ones on average, but the eight deeper than 0.1 eV were 0.3 off and the worst 1.2."}}, "run_times": {"this_property": ["Our DFT code, r²SCAN single point (6 atoms, 96 k-points): 5 s on 4 vCPUs (Intel Xeon).", "Our DFT code, HSE06 single point with band energies (6 atoms, 108 k-points, bands at 2 k-points): 45 s on 16 vCPUs (Intel Xeon).", "Our DFT code, r²SCAN single point with band energies (6 atoms, 216 k-points, bands at 4 k-points): 6 s on 4 vCPUs (Intel Xeon).", "Our DFT code, r²SCAN DFPT Γ-point phonons, permittivity and Born charges with their ground state (6 atoms, 128 k-points, 128-point k-mesh for the field's response in a reduced basis, 1,008-point k-mesh for the sum of the electric susceptibility): 4.0 min on 4 vCPUs (Intel Xeon).", "pydefect, finite-size charge corrections, 10 runs: 1 to 3 s each on 4 vCPUs (AMD EPYC), summing to 22 s.", "Its runs, timed or not, include those on the perfect crystal, and the semilocal search for the defect's structures."]}}